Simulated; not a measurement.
{"formula": "Ac2In(SH)S4", "space_group": "Cmc2_1", "property": "spin–orbit splittings at the band edges", "method": {"name": "r²SCAN with spin–orbit coupling", "program": "dft", "known_error": "In our tests on 11 semiconductors with no atom heavier than tellurium, r²SCAN's split-off energies were typically 5% under the measured ones (in Carrier and Wei, arXiv:cond-mat/0403409), while its gaps are usually too narrow, and its spin splittings have had only one test against measurement (Sakano et al., arXiv:1205.3005)."}, "notes": ["The bands, and so the gap, were made self-consistent with spin–orbit coupling, with no atom moved.", "Coordinates of k are in the reciprocal axes of the conventional cell.", "The remaining notes are on the crystal's structure and ground state.", "The gap in r²SCAN is typically 20 to 30% too narrow, by our tests."], "values": {"r²SCAN_gap_without_the_coupling_eV": 1.87, "r²SCAN_gap_with_the_coupling_eV": 1.86, "valence_top_at": "near k = (0, 0.03, 0)", "conduction_bottom_at": "near k = (0, 0.03, 0)", "valence_spin_splitting_meV": 2, "valence_spin_splitting_coefficient_α_eV_Å": 0.07, "conduction_spin_splitting_meV": 1, "conduction_spin_splitting_coefficient_α_eV_Å": 0.09}, "structure": {"cell": {"a": 4.3, "b": 16.881, "c": 11.746}, "sites": [["In", "4a", 0, 0.095, 0], ["Ac", "4a", 0, 0.3666, 0.2102], ["Ac", "4a", 0, 0.3855, 0.8134], ["H", "4a", 0, 0.2288, 0.5103], ["S", "4a", 0, 0.0144, 0.8009], ["S", "4a", 0, 0.1492, 0.5141], ["S", "4a", 0, 0.1883, 0.1714], ["S", "4a", 0, 0.2062, 0.8576], ["S", "4a", 0, 0.4757, 0.5591]], "relaxed_in": "r²SCAN", "starting_structure": "a calculated one from the Alexandria database"}, "ground_state": {"method": "r²SCAN", "program": "dft", "energy_above_hull_meV_per_atom": 0, "magnetic_order": "none"}, "notes_on_the_results": {"notes": ["Without the coupling, neither edge is a threefold level that lies clear of the other bands, so no split-off energy is given.", "Spins at the valence edge: the band's two branches lie 1.7 meV apart. The edge lies 0.012 Å⁻¹ from Γ, where time reversal makes them meet, and under 1 meV higher than the band there. Near Γ they part by 2αk, with a linear coefficient α of 0.07 eV Å along [0 1 0], under 0.05 along [1 0 0], and next to nothing at right angles to both. The spins circle round the point at right angles to k, in Rashba's pattern. Their component along any one axis makes up at most 78% of their squared length, with each direction of k weighted by its splitting squared. Rashba's pattern makes up 91% of the spins' squared length, with the same weights.", "Spins at the conduction edge: the band's two branches lie 1.1 meV apart. The edge lies 0.006 Å⁻¹ from Γ, where time reversal makes them meet, and under 1 meV lower than the band there. Near Γ they part by 2αk, with a linear coefficient α of 0.09 eV Å along [0 1 0] and next to nothing across it. The spins keep mostly to one axis, along [1 0 0]. Their component along it makes up 95% of their squared length, with each direction of k weighted by its splitting squared. Rashba's pattern makes up 72% of the spins' squared length, with the same weights."]}, "run_times": {"this_property": ["r²SCAN+SOC single point with band energies (18 atoms, 24 k-points, with a search for the band edges over many further k-points): 7.8 min on 16 vCPUs (AMD EPYC)."]}}